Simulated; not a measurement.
{"fragment": "N", "formula": "N", "covered_by": "Cl*, 6 in the cell, or 6.0 a nm²", "face": "Rh(111)", "about": "Part of a network of reactions for the thermal atomic layer deposition of Rh on itself. The slab was cut from the crystal at rev-vdW-DF2's lattice (a = 3.811 Å), and is 6.6 Å thick, with its lowest 50% of atoms held. In rev-vdW-DF2's tests of this slab with Cl, CO and an adatom, a finer k-mesh than the energies' moved an energy of adsorption by up to 0.01 eV (0.6%), a wider cell (where the site was the same) by 0.04 eV (2.1%), and more held layers by 0.06 eV (3.0%), where the percentages are of those energies' mean size. The clean slab has no moment in rev-vdW-DF2, but r²SCAN+rVV10 has a magnetic state that is 3 meV an atom lower, which isn't used.", "method": "Plane-wave PAW DFT in our DFT code. rev-vdW-DF2 made the structures and vibrations, from starts that learned potentials proposed, and r²SCAN+rVV10, optB88-vdW and RPBE are single points on those structures. optB88-vdW is close kin to rev-vdW-DF2, so their agreement shows little. RPBE has no dispersion, so it binds large fragments too weakly, to the slab and to each other. A star marks what is adsorbed. Energies are electronic, with no zero-point energy unless they say so. PET-MAD ran with D3 dispersion. The slab is Rh64, with its lowest 32 atoms held, in a cell of 1.01 nm² by 22.5 Å, with a dipole correction. Its k-mesh is 2×2 shifted for structures and 3×3 shifted for energies, which are extrapolated from a Gaussian smearing of 0.2 eV. Each energy had a search for lower electronic states. rev-vdW-DF2's also tested for a magnet, and the other methods have spin only where it found one. In a bond or a structure the slab's atoms are marked (s) and the layer's (l), and z is from the slab's highest atom under the layer alone. Atoms count as bonded within 1.22 times the sum of their covalent radii plus 0.1 Å, and hollows of different stacking aren't told apart. Wavenumbers are with the slab held still, so by the reduced mass the stretch of a bond to one of its atoms is too low, by up to about half where that atom is much the lighter. The layer is held still too, so the stretch of a heavy atom's bond to one of its light atoms can be several times too low. The layer's copies are spectators, and whatever the equation names is added to them. Every structure has that same count, which stay whole on the slab but are arranged anew, and its energy is taken against the layer alone, as its own search arranged it, which needn't be the lowest way. What is added can squeeze the spectators into the rest of a small cell, which can cost more than on a wide face at this coverage. Only a metal atom that is added, bare or in a complex, may bond to spectators, and not if one of its ligands is their like. Any other bond to one counts as another species, and so as another step. Whether such a layer would form, or last at a process's temperature, isn't tested here.", "the_layer_alone_in_rev-vdW-DF2": {"copies_by_their_bonds": {"Cl to 3 Rh": 4, "Cl to 2 Rh": 2}}, "known_errors": ["Against 9 binding energies of H, O and small molecules on Ru, Rh and Ir, derived from measurements, the mean absolute error was 0.33 eV (29% of the mean size) in rev-vdW-DF2, 0.49 (43%) in r²SCAN+rVV10, 0.33 (29%) in optB88-vdW and 0.29 (25%) in RPBE. In rev-vdW-DF2, all of them were too strong. RPBE's error is mostly that of NH₃ and two alkanes, which it binds too weakly or not at all. In rev-vdW-DF2, 7 differences between them of over 0.2 eV (0.61 on average) were 25% off, and 100% had the right sign. So rev-vdW-DF2 missed our pass mark (0.2 eV and 25%, with differences under 50% off and 85% right in sign). Trends between faces are barely tested. No measured case had a halogen, a precursor or a large ligand, or was on Mo or a compound.", "That check is of clean faces. Among spectators only two values were checked, water's binding among O on Ru and CO's barrier to burning among O on Rh (with 0.44 of a layer, against the measured 0.5), and the mean absolute error was 0.18 eV (20% of the mean size) in rev-vdW-DF2, 0.33 (37%) in r²SCAN+rVV10, 0.18 (21%) in optB88-vdW and 0.27 (30%) in RPBE. These are too few for a pass.", "A lower arrangement may exist. A fragment that is no step's reactant has seldom had such a start.", "Of 161 random states and tops on covered faces, a search twice as long from another seed found one lower by over 0.1 eV for 29 (18%), by 1.12 eV at most, and only a higher one for 25. It found one for 1 of the 2 that had none.", "In 14 random cases with no spin in the narrower cells, VASP's r²SCAN+rVV10 gave the saddles' heights over their two ends within 0.008 eV of this program's on average (1.0% of their mean size), and 0.04 eV at worst."], "search": "The learned potential PET-MAD relaxed 72 starts, and then 32 changes to the lowest. Some were set aside, as it bonded to a spectator (6 starts). Another learned potential relaxed the lowest again. DFT relaxed 4 of the proposed structures.", "reaction": "NH3(g) → N* + 1.5 H2(g)", "its_energy_eV": {"covered": {"rev-vdW-DF2": 0.95, "r²SCAN+rVV10": 1.01, "optB88-vdW": 0.94, "RPBE": 1.35, "range": "0.41 eV, 39% of their mean size (0.07 eV without RPBE)", "signs": "agree"}, "clean": {"rev-vdW-DF2": 0.35, "r²SCAN+rVV10": 0.34, "optB88-vdW": 0.36, "RPBE": 0.77}}, "rise_from_the_clean_face_eV": {"rev-vdW-DF2": 0.6, "r²SCAN+rVV10": 0.67, "optB88-vdW": 0.57, "RPBE": 0.58, "range": "0.10 eV, 17% of their mean size (0.10 eV without RPBE)", "signs": "agree"}, "in_rev-vdW-DF2": {"bonded": "N to 3 Rh", "bonded_on_the_clean_face": "N to 3 Rh", "bonds_to_the_slab_Å": {"N1–Rh(s)": [1.86, 1.9, 1.92]}, "bader_charge_e": -0.64, "work_function_eV": {"the_layer_alone": 5.45, "with_it": 5.62}, "wavenumbers_cm-1": "456 487 548", "to_the_nearest_spectators_Å": ["N1–Cl(l) 3.27", "N1–Cl(l) 3.48", "N1–Cl(l) 4.19"], "structure_Å": "N1 0.00 0.00 1.08; Rh(s) -1.32 -0.76 0.02; Rh(s) 1.45 -0.79 0.10; Rh(s) 0.09 1.60 0.06; Cl(l) 2.27 -2.14 2.06; Cl(l) 0.18 3.38 1.90; Cl(l) -1.25 -3.93 1.84"}, "run_times": ["a search for a fragment's layers with the learned potential PET-MAD (80 atoms): 1,320 s on 16 vCPUs (AMD EPYC).", "anneals by molecular dynamics, and relaxations with a learned potential, and not DFT (70 atoms): 82 s on one shared H100.", "relaxations with a learned potential, and not DFT, 2 runs (70 to 71 atoms): 1 to 2 s each on one shared H100.", "rev-vdW-DF2 relaxation of a slab in our DFT code, 8 runs (70 to 71 atoms): 43 to 121 s each on 16 vCPUs (AMD EPYC, Intel Xeon).", "rev-vdW-DF2 single point on a slab in our DFT code, with a search for lower electronic states, 3 runs (70 to 71 atoms): 22 to 409 s each on 16 vCPUs (AMD EPYC, Intel Xeon).", "a search for a fragment's poses with the learned potential PET-MAD (65 atoms): 45 s on 16 vCPUs (AMD EPYC).", "a search for a fragment's poses among spectators with the learned potential PET-MAD (71 atoms): 291 s on 16 vCPUs (Intel Xeon).", "r²SCAN+rVV10 single point on a slab in our DFT code, with a search for lower electronic states, 2 runs (70 to 71 atoms): 106 to 116 s each on 16 vCPUs (AMD EPYC).", "optB88-vdW single point on a slab in our DFT code, with a search for lower electronic states, 2 runs (70 to 71 atoms): 40 s each on 16 vCPUs (AMD EPYC).", "RPBE single point on a slab in our DFT code, with a search for lower electronic states, 2 runs (70 to 71 atoms): 27 to 48 s each on 16 vCPUs (AMD EPYC).", "rev-vdW-DF2 force constants of an adsorbate by finite differences in our DFT code (71 atoms): 84 s on 16 vCPUs (AMD EPYC)."]}